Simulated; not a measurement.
{"formula": "SrYF5", "space_group": "C2/c", "property": "point defect", "of": {"defect": "interstitial Sr"}, "method": {"name": "r²SCAN supercell at one k-point, searched from several starting structures in PBEsol, corrected for its size, and set against HSE06's band edges", "program": "VASP 6.6.1, with our DFT code for the band edges and the permittivity, and pydefect 0.10.1 for the correction"}, "notes": ["Charges from +2 to −2 were calculated, in a supercell of 56 atoms whose images lie 9.8 Å apart. There, at one mean-value k-point, away from Γ, VASP relaxed eleven defect structures with PBEsol, and then, with r²SCAN, the best at each charge that the defect held. A relaxation stops, often at its first step in the second functional, once it is predicted to gain under 4 meV more in the first or 8 meV in the second, and that gain is counted. One that runs out of steps may have up to 50 meV left. The size correction (after Kumagai and Oba) uses a static permittivity of 8 to 32 by axis.", "Only its likeliest places were calculated, so a lower one may have been missed. Only the nearest neighbours are listed, so longer bonds may be left out.", "The remaining notes are on the crystal's structure and ground state.", "The gap of a halide in r²SCAN is typically 25 to 35% too narrow, by our tests."], "caution": "Some of these results are doubtful; see the notes after them.", "structure": {"cell": {"a": 4.289, "b": 15.66, "c": 5.673, "beta": 93.2}, "sites": [["Sr", "4e", 0, 0.1766, 0.25], ["Y", "4e", 0, 0.4239, 0.25], ["F", "4e", 0, 0.8757, 0.25], ["F", "8f", 0.0081, 0.3106, 0.0007], ["F", "8f", 0.2354, 0.4617, 0.6028]], "relaxed_in": "r²SCAN", "starting_structure": "a calculated one, made by putting other elements into a structure from the Materials Project or the Crystallography Open Database and relaxing it with the learned potential PET-OMat"}, "values": {"stable_charges": null, "transition_levels": null, "formation_energy_with_fermi_level_at_valence_band_top_eV": null, "formation_energy_with_fermi_level_in_mid_gap_eV": null}, "ground_state": {"method": "r²SCAN", "program": "our DFT code", "energy_above_hull_meV_per_atom": 16, "magnetic_order": "none"}, "notes_on_the_results": {"notes": ["The band edges are HSE06's, by our DFT code, 9.5 eV apart. Aligned by the mean electrostatic potential, HSE06's valence-band top lies 1.06 eV below r²SCAN's, and its conduction-band bottom 0.38 eV above r²SCAN's, whose gap is 8.04 eV with the supercell's settings. Unless it is said below, a deep level stays put while those edges move, so its depth changes by that edge's shift.", "The defect's levels aren't settled, since at a charge of +2 and −2 the whole cell rearranged. Started from the same rearrangement, the perfect supercell gains nothing that matters in PBEsol, so the rearrangement is the defect's own, and reaches too far for this cell.", "The study goes on without counting those runs of the defect, so none of the numbers below is settled. As the Fermi level rises through the gap, the defect's charge goes from +2 to +1, then 0, then −1, then −2. (+2/+1) lies 7.63 eV above the valence-band top and 1.85 eV below the conduction-band bottom. (+1/0) lies 8.32 eV above the valence-band top and 1.16 eV below the conduction-band bottom. (0/−1) lies 8.56 eV above the valence-band top and 0.92 eV below the conduction-band bottom. (−1/−2) lies 9.02 eV above the valence-band top and 0.47 eV below the conduction-band bottom.", "At a charge of +2, it has 8 F at 2.28 to 2.72 Å, and one Sr atom has moved 1.6 Å away from it. At a charge of +1, with one unpaired electron and 61% of the atoms' spin on one Y, it has 7 F at 2.32 to 2.58 Å, and one Sr atom has moved 1.2 Å away from it. At a charge of 0, it has 7 F at 2.32 to 2.64 Å and 1 Sr at 2.79 Å, and one Sr atom has moved 1.2 Å away from it. At a charge of −1, with one unpaired electron and 76% of the atoms' spin on two Y and one Sr, it has 7 F at 2.33 to 2.60 Å and 1 Sr at 2.82 Å, and one F atom has moved 1.3 Å off its site. At a charge of −2, it has 6 F at 2.36 to 2.71 Å and 1 Sr at 2.78 Å, and one F atom has moved 1.2 Å away from it.", "Formation energy, not settled: 0.51 eV with the Fermi level in mid-gap (−8.97 eV at the valence-band top and 5.59 eV at the conduction-band bottom), under the conditions of growth that favour the defect most, with a chemical potential, counted from the element at 0 K, of −0.91 eV for Sr, in equilibrium with elemental Y, solid YF₃ from the Materials Project and solid Sr₄Y₃F₁₇ (structure by analogy). Under the conditions that favour it least, it costs 9.78 eV more. Where the energy is below zero, the defect would form until it had moved the Fermi level. These energies put the crystal 16 meV per atom above its competing phases of other formulas, which is within the functional's error, so it is taken as level with them, which narrows the chemical potentials' range or fixes them.", "At a charge of +1 the defect can capture a hole from the valence-band top, which frees 7.63 eV. Its luminescence isn't settled, since its levels aren't, so these numbers are only for information. The atoms then move, by 7.9 amu^½ Å in mass-weighted distance, and give 1.34 eV to phonons, so the emission peaks at 6.29 eV. Of that relaxation, 0.59 eV is the correction for the cell's size, mostly for the ions' polarisation beyond it. The motion and its forces are only those within the cell. By the forces that set off that motion, the phonons' mean energy is 44 meV, and so the Huang–Rhys factor is 30. That makes the band 0.57 eV wide at half its height in the cold, and 0.69 eV at 300 K. The two states' parabolas cross 7.4 eV up, which is the classical barrier to capture without light. Any error in HSE06's gap passes into these energies.", "At a charge of +2 and −2 at least one starting structure didn't settle, or rearranged the whole cell, and is left out. At a charge of −1 or −2 the defect has more electrons than its kind usually holds. The extra electrons may be trapped on the host's atoms beside it, and no run shows whether they would be lower if trapped far away.", "These further numbers aren't settled. States at a charge of +2 and −2 aren't counted, since the whole cell rearranged. If they are counted, then by r²SCAN's own states, at +2, +1, 0, −1 and −2, (+2/+1) lies 1.30 eV below the conduction-band bottom, and (−1/−2) lies 0.77 eV below the conduction-band bottom. The formation energy in mid-gap is then −0.04 eV, under the conditions of growth that favour the defect most."], "on_the_method": {"known_error": "This sort of defect wasn't checked systematically, but donors' levels deeper than 0.1 eV were 0.4 eV from measured ones on average, and anion vacancies' 0.6 eV; formation energies were 0.5 eV off for Schottky and Frenkel pairs, nearly all in halides, and a like calculation of neutral oxygen vacancies was 0.8 eV off."}}, "run_times": {"this_property": ["Our DFT code, r²SCAN single point (14 atoms, 48 k-points): 7 s on 4 vCPUs (AMD EPYC).", "Our DFT code, HSE06 single point with band energies (14 atoms, 36 k-points, bands at 3 k-points): 39 s on 16 vCPUs (AMD EPYC).", "Our DFT code, r²SCAN single point with band energies (14 atoms, 108 k-points, bands at 4 k-points): 11 s on 4 vCPUs (AMD EPYC).", "Our DFT code, r²SCAN DFPT Γ-point phonons, permittivity and Born charges with their ground state (14 atoms, 48 k-points, further k-points of its own for the field's response): 29 s on 16 vCPUs (AMD EPYC).", "pydefect, finite-size charge corrections, 17 runs: 2 to 3 s each on 4 vCPUs, summing to 35 s.", "Its runs, timed or not, include those on the perfect crystal, and any on an element, but not those behind its hull of competing phases."]}}